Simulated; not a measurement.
{"formula": "MnAlGe", "space_group": "P4/nmm", "property": "magnetocrystalline anisotropy and orbital moments", "method": {"name": "r²SCAN with spin–orbit coupling, in the projected form, by second variation, summed by tetrahedra", "program": "dft", "known_error": "On 20 ferromagnetic metals in our tests, given their measured structures and orders, it had the measured easy direction for 16 and the anisotropy constant within a factor of two for 10, but another order can reverse its sign. r²SCAN has no unique form for spins that can tilt. On 60 random magnets with small cells, in the DFT code but with smearing, older PAW data and coarser k-meshes, the spin–orbit part in its multicollinear form, which we trust less, differed from the projected form's by a median of 21%, and had the other sign for 6. In the projected form, second variation came within 10% of self-consistent runs for 56 of the 58 of those that had both."}, "notes": ["The anisotropy field is 2K/M, the magnetic hardness is √(K/μ₀M²), and the bound on the energy product is for a coercivity as large as that field.", "The anisotropy is for 0 K, and includes the dipolar energy. We haven't tested the orbital moments against measurements.", "The remaining notes are on the crystal's structure and ground state.", "r²SCAN can give a metal moments that are too large, or that the real one lacks, and can choose the wrong order."], "values": {"anisotropy_constant_MJ_per_m3": 0.22, "anisotropy_energy_meV_per_magnetic_atom": 0.062, "easy_axis": "c", "direction_is_clear_of_the_k_point_error": true, "anisotropy_field_T": 0.91, "magnetic_hardness_parameter": 0.86, "bound_on_the_energy_product_kJ_per_m3": 76, "spin_magnetisation_T": 0.62, "orbital_moments_μB": {"spins along c": {"Mn": 0.02}, "spins along a": {"Mn": 0.019}}}, "measured": ["The measured direction of the moments is along c, at 2 K, by magnetometry, on a single crystal (Guin et al., Advanced Materials, 2021).", "The measured magnetocrystalline anisotropy constant is 0.97 MJ/m³, before correction for the dipole–dipole interaction energy, extrapolated to 0 K, by magnetisation measurements, on a single crystal (Shibata et al., Journal of the Physical Society of Japan, 1973).", "A measured direction is that of the real order, which may not be the calculated one, and can change with temperature.", "Measured: magnetic anisotropy constant 0.53 MJ/m³ (tetragonal, single crystal, 298 K, K1, easy axis c, magnetization curves).", "Measured: saturation magnetisation 0.36 T.", "Measured: saturation magnetisation 0.369 T (tetragonal, single crystal, 298 K, magnetization curves)."], "structure": {"origin_choice": 2, "cell": {"a": 3.859, "c": 5.981}, "sites": [["Mn", "2a", 0.75, 0.25, 0], ["Al", "2c", 0.25, 0.25, 0.2997], ["Ge", "2c", 0.25, 0.25, 0.7182]], "relaxed_in": "r²SCAN", "starting_structure": "a measured one from the Crystallography Open Database"}, "ground_state": {"method": "r²SCAN", "program": "dft", "energy_above_hull_meV_per_atom": 20, "magnetic_order": "ferromagnetic"}, "notes_on_the_results": {"notes": ["Spin–orbit coupling is added to the collinear state by second variation. In r²SCAN the spin moments within atomic spheres are Mn 2.54, Al −0.06, Ge −0.09 μB.", "The easy axis is c. Spins at right angles to it, along a, cost 0.062 meV per magnetic atom more, so K = 0.223 MJ/m³, to within about 0.007 from the k-points and how they are summed.", "In meV per magnetic atom, the energy along a less that along c is made of +0.130 from spin–orbit coupling in second variation with smearing, +0.000 from removing the smearing and −0.068 from the dipolar fields between the atoms (without a sample's shape). Half the change in each element's spin–orbit energy is Mn +0.117, Al +0.002, Ge +0.008. That splits what two elements cause together equally between them, and would add up to the first part if second order were exact.", "Orbital moments are means over a site's atoms, projected on orthogonalised (Löwdin) atomic orbitals, in second variation, and positive where parallel to the atom's spin.", "The dipolar part is summed over the spin density of the run without spin–orbit coupling. It leaves out each atom's field on itself, taking an atom to be all the points that lie nearest to it. With touching spheres as the atoms, it would be −0.067 meV per magnetic atom, in place of −0.068.", "In its projected form, r²SCAN sees the spin density only along the direction that is being tested, so a tilt of the spins away from that direction has no exchange field.", "The finest k-mesh has 4,000 points. The directions' energies are summed on it by tetrahedra, which have no smearing but converge more slowly with the k-mesh. The density, the spin and orbital moments and the elements' shares have a Gaussian smearing of 0.1 eV. The PAW data and the cutoff, of 528 eV, are the defaults of the DFT code."]}, "run_times": {"this_property": ["r²SCAN single point (6 atoms, 500 k-points, spin-polarised): 13 s on 4 vCPUs (Intel Xeon).", "NumPy and SciPy, dipolar sum over the spin density: 3 s on 4 vCPUs (Intel Xeon).", "r²SCAN single point with force-theorem magnetic anisotropy, continued from the converged state (6 atoms, 500 k-points, 4,000-point k-mesh for the non-self-consistent bands, spin-polarised): 85 s on 4 vCPUs (Intel Xeon).", "Together these used 6.7 vCPU-minutes."]}}